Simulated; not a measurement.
{"material": "amorphous Hf₇₀Si₃₀ oxynitride with 50% N", "nominal_atomic_percent": {"Hf": 26.92, "N": 30.77, "O": 30.77, "Si": 11.54}, "how_its_cells_were_made": "The learned potential PET-MAD-S 1.6 cooled 6 melts of about 104 atoms (starting temperature 4300 to 4500 K) at 94 to 99 K/ps, with its pressure corrected to DFT's, to 45% of their starting temperature, and then to 300 K in a few ps. VASP, in r²SCAN+rVV10 without spin, then relaxed each glass's atoms and volume at 0 K. Springs kept the hot anions from pairing. So fast a quench leaves more disorder than a real glass has, and the composition may really crystallise or unmix.", "cell": "Number 1 of 6. One cell's values scatter about the glass's.", "atoms_in_the_cell": {"Hf": 28, "N": 32, "O": 32, "Si": 12}, "structure": {"method": "A learned potential's quench, last relaxed in r²SCAN+rVV10 by our DFT code.", "cubic_cell_side_angstrom": 10.952, "positions_angstrom": {"Hf": [[0.2, 10.63, 1.57], [3.41, 0.4, 10.48], [9.19, 9.44, 10.17], [0.93, 7.05, 0.34], [6.11, 4.52, 2.16], [4.56, 3.57, 10.22], [9.31, 3.44, 4.68], [8.75, 6.82, 2.83], [6.89, 9.34, 7.54], [0.55, 5.24, 5.92], [1.85, 2.47, 8.68], [7.79, 6.86, 10.76], [4.71, 10.62, 5.45], [2.23, 2.52, 5.76], [3.65, 1.32, 2.56], [10.08, 0.57, 6.84], [5.94, 6.16, 8.04], [8.6, 1.41, 1.72], [5.81, 9.5, 0.11], [9.99, 4.48, 1.58], [8.13, 3.07, 7.44], [1.74, 3.04, 0.81], [3.44, 9.07, 2.46], [2.44, 5.55, 8.81], [3.78, 7.46, 5.7], [9.19, 6.26, 7.94], [2.77, 5.46, 2.85], [9.85, 8.6, 5.87]], "N": [[5.09, 5.93, 6.13], [8.99, 2.98, 0.1], [5.08, 7.99, 1.37], [8.09, 8.56, 0.97], [9.31, 4.54, 6.52], [7.58, 7.33, 7.35], [9.62, 5.1, 3.44], [7.93, 5.15, 0.97], [2.39, 3.27, 2.81], [9.81, 0.44, 0.06], [3.99, 1.85, 9.01], [7.69, 4.85, 9.08], [10.74, 6.97, 6.73], [4.54, 5.21, 0.95], [3.09, 7.15, 10.36], [6.76, 6.32, 3.0], [9.28, 7.51, 9.61], [4.34, 9.67, 9.55], [0.08, 10.21, 5.53], [1.79, 1.11, 4.15], [4.38, 7.79, 3.82], [5.88, 7.18, 9.99], [2.49, 3.95, 10.04], [4.3, 10.57, 1.14], [4.03, 10.65, 3.62], [7.87, 2.69, 3.17], [10.72, 2.44, 2.19], [8.82, 1.87, 5.98], [9.33, 10.62, 2.62], [0.47, 3.36, 4.83], [1.72, 4.17, 7.32], [0.53, 9.19, 0.02]], "O": [[9.31, 1.81, 8.6], [10.47, 10.09, 8.56], [4.6, 4.95, 3.61], [7.08, 0.0, 1.36], [6.4, 3.67, 5.01], [2.22, 7.23, 1.99], [3.84, 3.56, 5.56], [3.79, 7.33, 7.87], [8.56, 9.98, 6.71], [6.21, 0.93, 4.86], [5.3, 2.5, 2.92], [0.7, 6.06, 9.59], [2.7, 9.53, 5.5], [0.41, 2.52, 10.1], [4.53, 4.94, 8.81], [1.08, 4.96, 1.29], [1.88, 8.8, 8.61], [1.68, 0.31, 9.43], [3.72, 2.27, 0.64], [5.33, 8.86, 6.24], [6.86, 9.01, 3.25], [10.1, 6.61, 1.26], [1.41, 9.67, 3.08], [9.41, 8.09, 4.09], [7.32, 9.81, 9.48], [2.16, 6.03, 4.77], [6.38, 3.24, 0.17], [5.83, 0.17, 7.47], [0.96, 1.54, 7.1], [3.81, 1.23, 6.5], [1.83, 0.87, 1.15], [6.11, 2.74, 7.64]], "Si": [[9.87, 1.86, 10.14], [5.83, 7.7, 2.96], [3.39, 8.35, 9.13], [7.74, 4.03, 10.62], [6.49, 2.27, 4.06], [5.0, 1.55, 7.67], [4.6, 6.77, 0.2], [7.92, 9.75, 2.21], [0.91, 9.83, 9.38], [5.01, 4.58, 5.17], [1.51, 10.35, 4.63], [0.96, 2.49, 3.43]]}}, "density": {"method": "The volume that VASP's r²SCAN+rVV10 gave after the learned potential's quench.", "known_error": "It was 4% from the measured density (root mean square) in 45 oxide glasses and dense films.", "g_per_cm3": 7.96}, "thermal_conductivity": {"method": "Calculated by the harmonic theory of Allen and Feldman, in r²SCAN+rVV10 without spin, by our plane-wave PAW DFT code. That relaxed the cell's atoms again at its volume, to 0.003 eV/Å, and found its force constants by perturbation theory, at 500 eV and Γ. They were interpolated to 4×4×4 wavevectors, with the long-ranged forces of the Born charges. A mode's diffusivity sums its couplings to the others by the heat flux, and we gave that sum's delta function a Gaussian's standard deviation of 1.2 meV, which is four spacings of the lower half of the modes. The modes have Bose–Einstein statistics, and the structure is frozen at every temperature. Anharmonicity, the long free paths of sound waves, any electrons' heat and a film's interfaces are left out.", "known_error": "It usually reads low, and it failed its check on films. For about 55 bulk oxide glasses at room temperature, it gave a median 0.8 of the measured value, and 0.65 to 1.1 for eight in ten. About a quarter of those were measured as diffusivities, which we multiplied by our own heat capacities. For 19 oxide and nitride films the median was 0.8 too, but that range was 0.5 to 1.6, and it predicted the changes between one laboratory's films no better than assuming none. In–Zn and In–Ga–Zn oxides read 0.45 to 0.75, and no oxide of Hf or Zr could be checked. Other temperatures are nearly unchecked, and the cold values can be much lower still, as Si₃N₄'s was at 100 K.", "at_300_k_w_per_m_k": 0.681, "along_x_y_and_z_at_300_k_w_per_m_k": [0.657, 0.728, 0.656], "by_temperature_w_per_m_k": {"100 K": 0.336, "150 K": 0.456, "200 K": 0.551, "250 K": 0.625, "300 K": 0.681, "400 K": 0.755, "500 K": 0.799, "600 K": 0.826}}, "dielectric_response": {"method": "Perturbation theory in r²SCAN+rVV10 by our DFT code, on a shifted 2×2×2 mesh, with the ions' part from the harmonic modes at Γ. One soft mode can dominate that part in a cell.", "known_error": "These weren't themselves checked against measurements. In 356 oxide cells both constants were a median 2% above those of a method in VASP, whose static constant erred by about 25% against measured oxides. That one was 1.6 to 1.8 times too high for five of nine films with much La or Zr, and only 0.4 to 0.6 of the four highest measured constants, those of Nb₂O₅, SrTa₂O₆, LaLuO₃ and a bismuth borate.", "electronic_dielectric_constant": 5.15, "static_dielectric_constant": 22.1, "mean_born_charges_e": {"Hf": 4.79, "N": -3.02, "O": -2.47, "Si": 3.46}}, "run_times": ["r²SCAN+rVV10 relaxation, perturbation theory with a field and Allen–Feldman sums in our DFT code (104 atoms): 793 s on 16 vCPUs (AMD EPYC)."]}